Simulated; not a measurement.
{"formula": "Cs2PbI2Br2", "space_group": "I4/mmm", "property": "spin–orbit splittings at the band edges", "method": {"name": "r²SCAN with spin–orbit coupling", "program": "dft", "known_error": "In our tests on 11 semiconductors with no atom heavier than tellurium, r²SCAN's split-off energies were typically 5% under the measured ones (in Carrier and Wei, arXiv:cond-mat/0403409), while its gaps are usually too narrow, and its spin splittings have had only one test against measurement (Sakano et al., arXiv:1205.3005)."}, "notes": ["The bands, and so the gap, were made self-consistent with spin–orbit coupling, with no atom moved.", "The crystal has an inversion, which with time reversal keeps every level twofold, so no band's spins are split.", "Coordinates of k are in the reciprocal axes of the conventional cell.", "The remaining notes are on the crystal's structure and ground state.", "Without spin–orbit coupling, the gap in r²SCAN+rVV10 of a halide of Tl or Pb is typically about 10% too narrow.", "With spin–orbit coupling a gap in r²SCAN+rVV10 is usually too narrow, so it needn't be nearer the real one than the gap without."], "values": {"r²SCAN_gap_without_the_coupling_eV": 2.4, "r²SCAN_gap_with_the_coupling_eV": 1.53, "valence_top_at": "zone-boundary point k = (0.5, 0.5, 0)", "conduction_bottom_at": "zone-boundary point k = (0.5, 0.5, 0)", "valence_spin_splitting_meV": 0, "valence_spin_splitting_coefficient_α_eV_Å": 0, "conduction_spin_splitting_meV": 0, "conduction_spin_splitting_coefficient_α_eV_Å": 0}, "structure": {"cell": {"a": 5.857, "c": 19.002}, "sites": [["Cs", "4e", 0, 0, 0.3675], ["Pb", "2a", 0, 0, 0], ["I", "4e", 0, 0, 0.1683], ["Br", "4c", 0, 0.5, 0]], "relaxed_in": "r²SCAN+rVV10", "starting_structure": "a calculated one, made by putting other elements into a structure from the Materials Project or the Crystallography Open Database and relaxing it with the learned potential PET-OMat"}, "ground_state": {"method": "r²SCAN+rVV10", "program": "dft", "energy_above_hull_meV_per_atom": 14, "magnetic_order": "none"}, "notes_on_the_results": {"notes": ["Without the coupling, the conduction edge at the zone-boundary point k = (0.5, 0.5, 0) has three levels within 1.18 eV. With it, the second pair of levels there lies 1.32 eV higher than the first, and the third 2.10 eV higher. The closest fit to one threefold level has a split-off energy of 1.50 eV. That doesn't count as a value, since levels so far apart may be unrelated, and fit by chance.", "Without the coupling, the valence edge isn't a threefold level that lies clear of the other bands, so it gets no split-off energy."]}, "run_times": {"this_property": ["r²SCAN single point, 2 runs (7 atoms): 6 s (147 k-points) and 7 s (32 k-points) on 4 vCPUs.", "r²SCAN single point with band energies, 2 runs (7 atoms, 32 k-points): 14 s (bands at 41 k-points) and 16 s (bands at 16 k-points) on 4 vCPUs (Intel Xeon).", "r²SCAN+SOC single point with band energies (7 atoms, 32 k-points, with a search for the band edges over many further k-points): 15 s on 16 vCPUs (Intel Xeon).", "Together these used 6.9 vCPU-minutes."]}}